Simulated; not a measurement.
{"material": "amorphous SiO₂/largely crystalline HfO₂ with an oxide layer of Sc, at 10.9×10¹⁴ cations/cm²", "family": "thinner and thicker dipole layers between amorphous silica and largely crystalline hafnia", "design": {"dopant": "Sc", "codopant": null, "share": 50, "cations": 12}, "added_cations_1e14_per_cm2": {"Sc": 10.88}, "method": "Learned potentials made this structure. NEP89 quenched the two films, and PET-MAD relaxed them, and then, with every mass set to 25 u, melted the middle of the stack at 5000 K, held it at 3200 K for 4.5 ps, cooled it to 1400 K in 9 ps and then to 100 K, and relaxed it. r²SCAN at 500 eV (PAW, Γ point, dipole correction) then relaxed it for up to 12 steps, towards 0.12 eV/Å. Atoms tagged 0 stayed where the potentials put them, and those tagged 2 moved as one body. The undoped stacks' and crystalline oxides' values were calculated beforehand in the DFT code, with the same PAW files. A threshold shift is the vacuum step of a blank, which is the same stack with a layer of HfO₂, less this stack's. The blank's layer has as many cations as this one. What HSE06 adds to the blank is taken from a blank with eight. No cell was tested for whether bonds still join the silica to the hafnia.", "check_against_measurements": "At this dose the method failed its check. With La, Al and Y, mean shifts from the blank were 0.37 V off, where predicting no shift gives 0.29, though the three came out in the measured order. From the stack with no layer, which wasn't the check's zero, they were 0.20 V off. The measured values were interpolated or scaled from other doses, and the other elements and quantities are unchecked at this one. Measured with Sc alone, in other stacks: −0.05 V for a whole film of its oxide, with fixed charge taken out (Adachi et al., ECS Transactions 11(4), 157, 2007).", "limits": "There is no silicon channel, gate metal or fixed charge, and the layer was put at the interface by hand. The potentials have no explicit long-range electrostatics. PET-MAD's energies favour large dipoles more than r²SCAN's do, so it probably exaggerates differences between layers. The slab's free faces can set its gap. The melt's height is fixed by an assumed volume for each oxide, which the added thickness mostly repeats.", "note": "This is one small glass. Its step scatters from glass to glass by 0.6 to 1.2 V, depending on the layer, so only the mean of many is a prediction. A state's shares are as the DFT code divides it among the atoms, and another division would give other shares.", "zero_of_the_shifts": "The blank only adds HfO₂ to HfO₂, which should shift nothing, yet its vacuum step lies 0.41 ± 0.05 V from that of the stack with no layer, for an unknown cause. So the zero of these shifts is unsure by about that much, and those from the blank were mostly more negative than the measured ones. This layer's mean shift is negative from the blank and positive from the stack with no layer, so the calculation doesn't show which way it moves a threshold.", "threshold_shift_of_all_cells_V": {"mean": -0.152, "standard_error": 0.078, "cells": 127, "mean_from_the_stack_with_no_layer": 0.263}, "r2SCAN": {"vacuum_step_hafnia_less_silica_eV": -1.146, "slab_gap_eV": 3.805, "highest_filled_state_shares": {"O": 0.94, "Si": 0.04, "Hf": 0.0, "Sc": 0.02}, "lowest_empty_state_shares": {"O": 0.31, "Si": 0.0, "Hf": 0.12, "Sc": 0.57}, "threshold_shift_V": -0.792, "largest_force_left_eV_per_angstrom": 0.064, "dopants": {"Sc": {"effective_coordination_number": 4.56, "oxygen_bond_angstrom": 2.056, "share_of_its_oxygens_on_Si": 0.41, "share_of_its_oxygens_on_Hf": 0.51}}, "Si_O_Si_bridges": 40, "oxygens_on_one_Si": 16, "O_O_bonds": 0}, "structure_from_the_learned_potentials": {"cell_angstrom": [10.5, 10.5, 30.0], "elements": "O O Si O O O O Si O O O Si O O O Si O Si Si O O O O O O O Si O Si Si O O O Si O O Si O Si O Si O O O O Si O O Si O Si O O O O Si O O Si O O Si Si O O Si Si O Si Si O O O Hf O Hf O Hf Hf Hf Hf Hf O O O O O Hf O O O O O O O Hf O Hf O Hf O Hf O O Hf O Hf O Hf O O O Hf O O O O Hf O O O O O Hf O Hf Hf O O O Hf O Hf O O O O Hf O Hf O O O O Sc Sc O O Sc O Sc O O O Sc O Sc Sc Sc O O O Sc O Sc O O O O O Sc Sc O O", "tags": "011101100111100111110100110110010101000001100110000011000111101100001101111222121222221211121211222122211122121111222122121211211211111122222121111111111111111111111111111111", "positions_angstrom": [[8.967, 6.445, 8.471], [5.189, 2.476, 16.136], [4.318, 3.705, 12.752], [4.654, 6.988, 9.896], [9.405, 0.626, 8.357], [9.048, 6.823, 12.867], [9.444, 5.318, 10.652], [9.169, 3.607, 6.602], [5.308, 5.463, 5.644], [7.574, 3.66, 15.412], [6.733, 2.08, 10.393], [7.732, 7.619, 12.276], [2.042, 7.104, 10.945], [7.286, 8.563, 8.235], [1.901, 3.538, 7.884], [9.703, 10.343, 9.76], [0.626, 7.088, 16.547], [2.034, 4.329, 9.254], [0.967, 0.404, 12.204], [3.125, 9.302, 10.006], [4.008, 9.13, 7.724], [3.63, 4.677, 9.428], [6.119, 5.39, 8.076], [0.86, 5.498, 9.144], [4.252, 8.029, 12.096], [5.374, 0.356, 11.88], [3.455, 10.267, 8.719], [0.528, 4.496, 12.37], [3.42, 7.821, 10.619], [6.698, 5.622, 6.524], [3.082, 10.198, 5.562], [2.483, 0.045, 12.511], [2.336, 0.606, 7.896], [0.325, 10.083, 14.924], [7.866, 4.524, 6.177], [10.399, 1.007, 15.683], [9.377, 0.523, 6.73], [7.292, 7.122, 6.168], [1.704, 3.716, 6.282], [3.676, 7.601, 5.428], [1.979, 0.696, 6.301], [0.55, 0.118, 10.644], [7.46, 9.008, 13.02], [3.804, 6.419, 7.608], [4.608, 0.813, 9.242], [5.908, 3.68, 15.364], [9.345, 2.73, 10.906], [8.884, 2.026, 6.278], [8.414, 7.812, 9.146], [9.402, 3.874, 8.187], [4.685, 5.792, 8.799], [0.396, 0.261, 6.153], [1.482, 3.274, 10.357], [0.032, 10.132, 13.32], [2.661, 4.949, 5.719], [9.754, 5.168, 9.092], [0.123, 4.007, 5.92], [1.55, 6.616, 13.714], [8.087, 1.736, 11.251], [4.274, 5.338, 12.403], [7.758, 7.646, 10.648], [7.172, 8.71, 6.601], [0.314, 3.154, 11.48], [4.458, 2.755, 11.419], [8.358, 9.813, 6.232], [4.127, 9.036, 6.107], [3.829, 6.07, 6.025], [2.122, 2.226, 5.725], [4.868, 6.728, 12.962], [5.236, 1.479, 10.693], [5.762, 9.239, 5.935], [9.715, 8.761, 9.39], [7.345, 4.249, 20.94], [9.091, 0.381, 20.431], [2.165, 4.281, 18.887], [3.877, 9.228, 23.037], [0.375, 5.346, 24.517], [2.124, 1.391, 24.14], [1.318, 5.351, 17.336], [7.372, 3.984, 23.047], [5.636, 5.544, 20.366], [2.125, 6.643, 24.145], [9.115, 5.394, 22.565], [7.377, 7.792, 24.572], [9.113, 0.143, 22.554], [0.375, 7.789, 24.568], [5.519, 9.44, 18.844], [0.374, 3.98, 23.042], [9.272, 9.504, 18.888], [3.905, 6.752, 20.424], [7.522, 8.682, 17.142], [5.628, 8.113, 22.756], [5.62, 1.542, 18.658], [2.124, 5.393, 22.562], [0.441, 4.186, 20.846], [2.396, 7.476, 15.33], [7.372, 2.539, 24.569], [7.374, 9.23, 23.037], [9.121, 2.867, 22.753], [9.074, 5.56, 20.438], [9.124, 8.113, 22.753], [0.374, 9.229, 23.038], [7.369, 0.097, 24.511], [0.366, 9.451, 20.917], [7.3, 8.221, 19.124], [7.379, 6.727, 20.532], [9.12, 1.393, 24.139], [5.623, 2.867, 22.756], [2.173, 0.363, 20.402], [5.626, 5.396, 22.563], [2.081, 9.366, 18.942], [5.415, 5.086, 15.968], [0.367, 2.884, 19.172], [10.018, 4.421, 14.787], [3.876, 0.094, 24.51], [2.126, 2.864, 22.75], [0.375, 2.537, 24.562], [0.398, 8.168, 19.354], [5.622, 0.144, 22.552], [3.875, 7.788, 24.567], [7.39, 1.481, 20.595], [2.125, 8.114, 22.753], [5.752, 6.906, 18.559], [5.626, 6.643, 24.15], [1.791, 9.398, 15.153], [2.167, 5.56, 20.501], [5.623, 1.39, 24.14], [0.288, 1.449, 20.625], [7.368, 9.462, 20.794], [0.367, 0.096, 24.51], [5.587, 0.341, 20.382], [0.325, 6.724, 20.734], [3.837, 8.176, 18.97], [1.931, 6.802, 18.802], [9.06, 4.136, 19.055], [3.924, 1.495, 20.674], [7.372, 5.347, 24.527], [9.124, 6.644, 24.149], [3.872, 2.536, 24.569], [3.875, 3.98, 23.044], [2.122, 0.141, 22.557], [3.841, 4.257, 20.905], [3.875, 5.346, 24.519], [2.115, 1.759, 18.899], [7.072, 0.227, 13.836], [5.654, 0.703, 16.633], [9.205, 6.976, 18.653], [7.851, 1.72, 12.842], [9.448, 2.871, 15.85], [3.864, 9.475, 20.823], [3.924, 2.898, 19.249], [4.428, 7.249, 14.456], [5.247, 10.391, 14.754], [8.492, 0.233, 10.746], [8.906, 0.006, 17.049], [2.987, 3.419, 13.576], [0.345, 6.388, 11.755], [9.062, 7.463, 16.54], [7.316, 2.985, 19.278], [5.625, 4.126, 18.991], [7.524, 0.836, 15.924], [9.694, 9.172, 15.681], [1.554, 4.627, 14.11], [0.29, 3.622, 17.175], [8.288, 5.273, 14.148], [3.796, 7.808, 16.931], [5.643, 3.59, 13.731], [0.694, 1.971, 12.517], [7.728, 6.487, 15.536], [9.149, 1.602, 18.479], [5.658, 6.909, 16.373], [4.169, 9.927, 13.108], [6.503, 6.592, 12.812], [2.502, 5.351, 15.858]]}, "structure_after_r2SCAN": {"cell_angstrom": [10.5, 10.5, 30.0], "elements": "O O Si O O O O Si O O O Si O O O Si O Si Si O O O O O O O Si O Si Si O O O Si O O Si O Si O Si O O O O Si O O Si O Si O O O O Si O O Si O O Si Si O O Si Si O Si Si O O O Hf O Hf O Hf Hf Hf Hf Hf O O O O O Hf O O O O O O O Hf O Hf O Hf O Hf O O Hf O Hf O Hf O O O Hf O O O O Hf O O O O O Hf O Hf Hf O O O Hf O Hf O O O O Hf O Hf O O O O Sc Sc O O Sc O Sc O O O Sc O Sc Sc Sc O O O Sc O Sc O O O O O Sc Sc O O", "tags": "011101100111100111110100110110010101000001100110000011000111101100001101111222121222221211121211222122211122121111222122121211211211111122222121111111111111111111111111111111", "positions_angstrom": [[8.967, 6.445, 8.471], [5.067, 2.121, 15.828], [4.311, 3.614, 12.627], [4.643, 7.001, 9.873], [9.405, 0.626, 8.357], [8.978, 6.612, 12.843], [9.396, 5.265, 10.636], [9.169, 3.607, 6.602], [5.308, 5.463, 5.644], [7.471, 3.314, 15.319], [6.776, 2.018, 10.349], [7.71, 7.459, 12.243], [1.985, 7.111, 10.889], [7.286, 8.563, 8.235], [1.901, 3.538, 7.884], [9.717, 10.314, 9.725], [0.537, 6.758, 16.526], [2.033, 4.317, 9.253], [0.941, 0.336, 12.122], [3.148, 9.31, 10.021], [4.008, 9.13, 7.724], [3.624, 4.683, 9.424], [6.119, 5.39, 8.076], [0.86, 5.498, 9.144], [4.177, 7.927, 12.07], [5.454, 0.312, 11.853], [3.455, 10.267, 8.719], [0.552, 4.391, 12.207], [3.374, 7.792, 10.574], [6.698, 5.622, 6.524], [3.082, 10.198, 5.562], [2.464, 0.096, 12.455], [2.336, 0.606, 7.896], [0.23, 9.697, 14.706], [7.866, 4.524, 6.177], [10.28, 0.574, 15.497], [9.377, 0.523, 6.73], [7.292, 7.122, 6.168], [1.704, 3.716, 6.282], [3.676, 7.601, 5.428], [1.979, 0.696, 6.301], [0.59, 0.131, 10.537], [7.466, 8.847, 12.99], [3.804, 6.419, 7.608], [4.608, 0.813, 9.242], [5.82, 3.407, 15.243], [9.357, 2.652, 10.783], [8.884, 2.026, 6.278], [8.414, 7.812, 9.146], [9.402, 3.874, 8.187], [4.685, 5.792, 8.799], [0.396, 0.261, 6.153], [1.516, 3.168, 10.286], [0.028, 9.884, 13.096], [2.661, 4.949, 5.719], [9.754, 5.168, 9.092], [0.123, 4.007, 5.92], [1.459, 6.345, 13.627], [8.122, 1.675, 11.206], [4.203, 5.213, 12.22], [7.766, 7.604, 10.626], [7.172, 8.71, 6.601], [0.32, 3.037, 11.37], [4.47, 2.682, 11.301], [8.358, 9.813, 6.232], [4.127, 9.036, 6.107], [3.829, 6.07, 6.025], [2.122, 2.226, 5.725], [4.806, 6.571, 12.838], [5.282, 1.426, 10.646], [5.762, 9.239, 5.935], [9.731, 8.739, 9.364], [7.263, 3.63, 20.634], [9.02, -0.236, 20.13], [2.039, 3.71, 18.577], [3.786, 8.581, 22.726], [0.285, 4.7, 24.206], [2.034, 0.744, 23.83], [1.155, 4.869, 17.136], [7.282, 3.337, 22.736], [5.556, 4.945, 20.078], [2.035, 5.997, 23.834], [9.025, 4.747, 22.255], [7.287, 7.145, 24.261], [9.022, -0.504, 22.243], [0.284, 7.142, 24.257], [5.473, 8.865, 18.635], [0.284, 3.334, 22.732], [9.189, 8.929, 18.535], [3.834, 6.132, 20.222], [7.361, 8.136, 16.85], [5.537, 7.466, 22.446], [5.525, 0.991, 18.368], [2.033, 4.746, 22.251], [0.35, 3.56, 20.545], [2.328, 7.149, 15.265], [7.282, 1.892, 24.259], [7.284, 8.583, 22.726], [9.031, 2.22, 22.443], [8.982, 4.963, 20.131], [9.033, 7.467, 22.442], [0.283, 8.582, 22.728], [7.279, -0.55, 24.201], [0.251, 8.819, 20.588], [7.232, 7.623, 18.866], [7.293, 6.121, 20.269], [9.03, 0.746, 23.829], [5.532, 2.22, 22.445], [2.066, -0.23, 20.098], [5.536, 4.749, 22.253], [2.0, 8.797, 18.662], [5.273, 4.736, 15.929], [0.274, 2.29, 18.866], [9.872, 4.077, 14.523], [3.786, -0.553, 24.199], [2.036, 2.217, 22.44], [0.284, 1.89, 24.252], [0.322, 7.575, 18.975], [5.531, -0.503, 22.241], [3.785, 7.141, 24.257], [7.302, 0.866, 20.296], [2.034, 7.467, 22.442], [5.64, 6.36, 18.348], [5.536, 5.996, 23.839], [1.692, 9.04, 14.979], [2.097, 4.953, 20.214], [5.532, 0.743, 23.829], [0.21, 0.845, 20.329], [7.332, 8.844, 20.516], [0.276, -0.551, 24.199], [5.514, -0.234, 20.107], [0.236, 6.103, 20.347], [3.783, 7.606, 18.8], [1.95, 6.237, 18.556], [8.971, 3.562, 18.738], [3.829, 0.88, 20.359], [7.281, 4.7, 24.217], [9.033, 5.997, 23.838], [3.781, 1.889, 24.259], [3.784, 3.333, 22.733], [2.031, -0.506, 22.246], [3.739, 3.62, 20.594], [3.784, 4.699, 24.208], [2.019, 1.179, 18.596], [6.971, 0.091, 13.617], [5.544, 0.36, 16.38], [9.05, 6.398, 18.344], [7.91, 1.685, 12.805], [9.321, 2.46, 15.532], [3.766, 8.864, 20.549], [3.823, 2.317, 18.95], [4.361, 6.918, 14.356], [5.182, 10.069, 14.549], [8.519, 0.157, 10.75], [8.792, -0.462, 16.772], [3.015, 3.241, 13.462], [0.321, 6.311, 11.757], [8.941, 7.01, 16.22], [7.237, 2.395, 18.983], [5.54, 3.539, 18.699], [7.436, 0.492, 15.703], [9.584, 8.731, 15.362], [1.466, 4.317, 13.962], [0.187, 3.112, 16.862], [8.119, 4.846, 13.857], [3.753, 7.463, 16.747], [5.672, 3.544, 13.576], [0.592, 1.884, 12.489], [7.579, 6.035, 15.254], [9.055, 1.028, 18.248], [5.616, 6.585, 16.168], [4.108, 9.829, 12.939], [6.425, 6.458, 12.632], [2.369, 5.014, 15.712]]}, "run_times": ["melt and quench of 2 cells with the learned potential PET-MAD, 64 runs (174 atoms): 2,165 to 7,647 s each on 4 vCPUs (AMD EPYC, Intel Xeon).", "r²SCAN relaxation, 128 runs (174 atoms): 92 to 1,336 s each on 16 vCPUs (AMD EPYC, Intel Xeon).", "HSE06 single point, 4 runs (174 atoms): 486 to 856 s each on 16 vCPUs (AMD EPYC, Intel Xeon)."]}